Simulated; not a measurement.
{"formula": "Ac2ClF5", "space_group": "Immm", "property": "orbital make-up of the electronic states", "method": {"name": "r²SCAN, with Löwdin's projections of the states", "program": "our DFT code", "known_error": "In our tests on 61 crystals, our DFT code and VASP agreed within 0.05 eV on a centre and 1 point on a share nine times in ten, but another choice of orbitals often changes a share by 10 to 60% of itself, and typically moves a centre by 0.1 eV, or by 0.3 for an early metal's d and 0.7 for a metal's p."}, "notes": ["Our DFT code projects the states on free atoms' orbitals, made orthogonal by Löwdin's method, and our own script averages over energy, so counts and shares are approximate.", "A shell's centre is the mean energy of the middle 80% of its filled states, over all its element's atoms, and its marks are the means around their 10% and 90% points. Its count includes its share of the bonds, so a formally empty shell has one too.", "What a shell has below the lowest energy that is counted, as in the 2s bands of N, O and F, is left out, so its count can be short.", "Energies are from the valence-band top, and states are counted down to −12 eV. A shell may have gaps between its marks, so its centre is a mean and needn't be a level. Weight in a distant band can pull a mark far out, and the centre too.", "The shares of the highest filled and the lowest empty state are means over any states that are degenerate with them. Those within 0.3 eV can differ, since a flatter band nearby can outweigh that state.", "The d shell of Ac is wide enough to take in part of the neighbours' states, so its weight in the filled states can be too high.", "The f shell of Ac is empty in the free atom, so its count is mixed in from other states, and its weight in the filled states depends much on the projection.", "r²SCAN puts the empty f levels of Ac too low, so their share of the lowest empty states can be too high.", "The values leave out spin–orbit coupling.", "The remaining notes are on the crystal's structure and ground state.", "The gap of a halide in r²SCAN is typically 25 to 35% too narrow, by our tests."], "caution": "Some of these results are doubtful; see the notes after them.", "structure": {"cell": {"a": 4.203, "b": 7.548, "c": 9.749}, "sites": [["Ac", "4i", 0, 0, 0.2591], ["Cl", "2b", 0, 0.5, 0.5], ["F", "2c", 0.5, 0.5, 0], ["F", "8l", 0, 0.3215, 0.1875]], "relaxed_in": "r²SCAN", "starting_structure": "a calculated one from the Alexandria database"}, "values": {"filled_shells": {"Ac 6d": {"electrons_per_atom": 0.9, "centre_eV": -2.59, "lower_mark_eV": -3.4, "upper_mark_eV": -1.2}, "Ac 5f": {"electrons_per_atom": 0.4, "centre_eV": -2.1, "lower_mark_eV": -3.7, "upper_mark_eV": -0.8}, "Cl 3p": {"electrons_per_atom": 5.5, "centre_eV": -0.45, "lower_mark_eV": -1.3, "upper_mark_eV": -0.1}, "F 2p": {"electrons_per_atom": 5.5, "centre_eV": -2.12, "lower_mark_eV": -3.2, "upper_mark_eV": -1.4}}, "shares_within_0.3_eV_of_the_valence_band_top_percent": {"Cl 3p": 89, "F 2p": 7, "Ac 6d": 2, "Ac 5f": 1, "the rest": 1}, "shares_within_0.3_eV_of_the_conduction_band_bottom_percent": {"Ac 6d": 18, "Ac 5f": 9, "F 2p": 2, "Cl 3p": 1, "the rest": 72}, "shares_of_the_highest_filled_state_percent": {"Cl 3p": 88, "F 2p": 9, "Ac 6d": 1, "Ac 5f": 1}, "shares_of_the_lowest_empty_state_percent": {"Ac 6d": 13, "Ac 5f": 7, "F 2p": 1, "the rest": 79}}, "ground_state": {"method": "r²SCAN", "program": "our DFT code", "energy_above_hull_meV_per_atom": 51, "magnetic_order": "none"}, "notes_on_the_results": {"notes": ["The rest of the states lies in shells that aren't named, such as most elements' outer s, or in no orbital, as between the atoms. At the conduction-band bottom it is so large that the named shells are a poor description. Most metals' empty p shells aren't projected on, so their neighbours' counts and shares take in part of that weight."]}, "run_times": {"this_property": ["Our DFT code, r²SCAN single point with density of states (8 atoms, 7×7×7 k-mesh, 15×15×15 k-mesh for the density of states): 33 s on 16 vCPUs (Intel Xeon)."]}}